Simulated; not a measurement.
{"material": "amorphous SiO₂/largely crystalline HfO₂ with an oxide layer of 75% Ga and 25% Eu", "family": "dipole layers between amorphous silica and largely crystalline hafnia", "design": {"dopant": "Eu", "codopant": "Ga", "share": 75}, "added_cations_1e14_per_cm2": {"Eu": 1.81, "Ga": 5.44}, "method": "Learned potentials made this structure. NEP89 quenched the two films, and PET-MAD relaxed them, and then, with every mass set to 25 u, melted the middle of the stack at 5000 K, held it at 3200 K for 4.5 ps, cooled it to 1400 K in 9 ps and then to 100 K, and relaxed it. r²SCAN in VASP at 420 eV (PAW, Γ point, dipole correction) then relaxed it for up to 12 steps, towards 0.12 eV/Å. Atoms tagged 0 stayed where the potentials put them, and those tagged 2 moved as one body. A threshold shift is the vacuum step of a blank, which is the same stack with a layer of HfO₂, less this stack's. The learned potential is poor for open 4f shells, so it melted Y in place of Eu, and only the DFT relaxation tells the two apart. There Eu is trivalent, with its 4f electrons held in the core, so their levels are left out of the gap. Our DFT code has no PAW file of Eu, Gd or Yb with 4f in the core, so VASP calculated these cells. The undoped ones are our DFT code's.", "check_against_measurements": "This method missed its check: for six elements, differences between mean shifts were 0.32 V off, where 0.25 was allowed and predicting no change gives 0.44. That supports a large change's direction, and not its size. The other quantities are unchecked. No measured shift was compared for Eu. No measured shift was compared for Ga.", "limits": "There is no silicon channel, gate metal or fixed charge, and the layer was put at the interface by hand. The potentials have no explicit long-range electrostatics. PET-MAD's energies favour large dipoles more than r²SCAN's do, so it probably exaggerates differences between layers. The slab's free faces can set its gap. The melt's height is fixed by an assumed volume for each oxide, which the added thickness mostly repeats.", "note": "This is one small glass. Its step scatters from glass to glass by 0.6 to 1.2 V, depending on the layer, so only the mean of many is a prediction. A state's shares are of its weight inside VASP's PAW spheres, and another division would give other shares.", "zero_of_the_shifts": "The blank only adds HfO₂ to HfO₂, which should shift nothing, yet its vacuum step lies 0.26 ± 0.05 V from that of the stack with no layer, for an unknown cause. So the zero of these shifts is unsure by about that much, and those from the blank were mostly more negative than the measured ones. This layer's mean shift is negative from the blank and positive from the stack with no layer, so the calculation doesn't show which way it moves a threshold.", "threshold_shift_of_all_cells_V": {"mean": -0.096, "standard_error": 0.076, "cells": 128, "mean_from_the_stack_with_no_layer": 0.169}, "r2SCAN": {"vacuum_step_hafnia_less_silica_eV": -0.735, "slab_gap_eV": 4.054, "highest_filled_state_shares": {"Si": 0.0, "O": 0.93, "Hf": 0.06, "Ga": 0.0, "Eu": 0.0}, "lowest_empty_state_shares": {"Si": 0.03, "O": 0.36, "Hf": 0.26, "Ga": 0.32, "Eu": 0.03}, "threshold_shift_V": 0.339, "largest_force_left_eV_per_angstrom": 0.091, "dopants": {"Eu": {"effective_coordination_number": 6.23, "oxygen_bond_angstrom": 2.379, "share_of_its_oxygens_on_Si": 0.27, "share_of_its_oxygens_on_Hf": 0.64}, "Ga": {"effective_coordination_number": 4.38, "oxygen_bond_angstrom": 1.913, "share_of_its_oxygens_on_Si": 0.4, "share_of_its_oxygens_on_Hf": 0.5}}, "Si_O_Si_bridges": 40, "oxygens_on_one_Si": 16, "O_O_bonds": 0}, "structure_from_the_learned_potentials": {"cell_angstrom": [10.5, 10.5, 30.0], "elements": "Si O O Si Si Si Si O O Si Si O Si O O O O O O Si O O Si O O O O Si O Si O Si O O O O O O Si O O O Si O Si O Si Si O Si O Si Si O O Si O O O O O O O Si O Si O O O O O O O O O O Hf O O O O O O Hf Hf O Hf Hf Hf Hf O Hf O O Hf Hf Hf O O O O O O Hf Hf O O O O O O O Hf O O Hf O O O O O Hf O Hf O O O O O O O Hf O Hf O Hf Hf O O O Hf O Hf Hf Ga O O Ga Eu Eu O O O Ga O O O O O O O Ga Ga Ga", "tags": "11100111110010101000110110011010100010101011100001110010100110110111010111121121121111111211121121112122112111212211122121112212122112112111221111111111111111111111", "positions_angstrom": [[9.881, 8.034, 12.762], [4.615, 5.034, 10.608], [6.078, 8.622, 11.286], [3.596, 3.694, 6.798], [5.059, 10.08, 8.618], [9.383, 3.282, 11.924], [0.824, 6.795, 18.085], [10.053, 9.648, 12.394], [0.689, 1.687, 17.934], [4.496, 9.035, 11.367], [6.963, 6.134, 8.385], [6.933, 4.547, 8.676], [9.46, 0.327, 11.41], [4.485, 0.013, 5.407], [4.623, 1.59, 13.044], [4.47, 0.942, 7.922], [0.532, 3.319, 15.713], [0.477, 1.61, 8.065], [4.698, 9.013, 7.47], [1.615, 8.083, 7.257], [3.519, 6.267, 12.756], [10.208, 5.82, 9.521], [4.222, 6.594, 6.751], [0.077, 4.348, 11.67], [3.092, 8.827, 15.839], [10.227, 4.294, 7.407], [6.672, 10.283, 8.784], [2.35, 6.959, 11.83], [2.197, 0.712, 12.309], [5.058, 1.201, 6.404], [8.402, 6.615, 16.754], [3.952, 9.093, 6.006], [9.854, 10.495, 9.886], [4.401, 7.62, 5.47], [2.312, 8.982, 6.048], [0.42, 6.954, 7.184], [7.988, 1.542, 17.329], [8.428, 6.353, 7.683], [4.391, 3.557, 9.942], [5.656, 6.439, 7.493], [8.596, 7.56, 11.821], [4.059, 3.789, 8.345], [3.206, 2.004, 12.391], [3.369, 2.75, 10.948], [7.243, 3.261, 9.587], [4.502, 2.638, 5.954], [7.608, 0.792, 7.885], [0.862, 3.185, 7.882], [8.03, 2.126, 8.757], [7.056, 7.341, 11.313], [3.185, 8.119, 11.079], [0.789, 4.914, 10.316], [9.959, 5.845, 7.923], [2.048, 3.235, 6.782], [7.993, 0.762, 11.945], [10.395, 0.1, 8.319], [7.06, 6.915, 9.767], [1.39, 3.783, 9.309], [3.802, 5.15, 6.15], [4.38, 10.019, 10.073], [4.418, 9.434, 12.925], [8.996, 0.065, 7.456], [2.23, 2.839, 13.541], [4.841, 5.456, 12.173], [0.916, 9.347, 8.058], [3.006, 10.374, 16.258], [5.794, 2.728, 10.057], [2.003, 5.846, 10.723], [6.688, 1.162, 6.569], [0.521, 5.728, 16.899], [2.917, 7.122, 7.666], [8.254, 3.572, 10.815], [1.214, 0.79, 20.331], [1.726, 3.368, 19.855], [6.484, 6.272, 18.396], [6.824, 0.27, 24.593], [9.813, 1.722, 16.423], [2.317, 7.329, 18.109], [8.754, 6.046, 22.952], [9.872, 1.116, 14.45], [5.821, 0.174, 18.279], [10.018, 4.006, 22.211], [10.234, 1.805, 11.795], [0.177, 10.117, 18.602], [0.554, 3.947, 18.121], [8.333, 5.238, 19.824], [2.755, 1.635, 19.132], [5.408, 0.126, 14.08], [0.241, 2.376, 21.246], [5.351, 5.846, 23.462], [9.249, 7.583, 20.769], [5.698, 2.273, 21.631], [0.894, 7.404, 12.46], [3.664, 9.438, 23.42], [7.129, 10.246, 19.602], [10.379, 5.942, 21.537], [7.69, 7.624, 22.246], [4.032, 2.459, 20.519], [6.253, 6.278, 12.243], [6.912, 2.064, 19.949], [6.736, 4.848, 24.436], [2.531, 10.317, 17.896], [0.456, 7.547, 22.716], [5.584, 9.889, 23.402], [5.326, 6.769, 19.927], [6.737, 8.343, 20.491], [7.498, 2.713, 22.503], [6.2, 6.157, 21.671], [4.572, 0.377, 15.907], [3.666, 7.677, 21.008], [2.076, 2.509, 22.337], [9.166, 3.783, 17.237], [2.828, 0.581, 22.165], [6.149, 7.917, 23.572], [1.063, 8.794, 19.985], [8.378, 7.108, 18.817], [4.126, 5.089, 19.647], [6.469, 0.302, 21.785], [4.71, 4.133, 22.439], [6.104, 8.003, 15.887], [3.597, 6.578, 23.964], [3.044, 4.128, 21.322], [4.206, 2.161, 17.94], [5.959, 1.652, 17.002], [8.632, 9.304, 22.864], [9.976, 0.838, 22.307], [6.247, 3.63, 17.657], [8.988, 2.433, 24.542], [9.22, 10.312, 19.923], [1.924, 5.672, 21.93], [4.544, 1.324, 22.989], [7.922, 3.512, 18.921], [4.319, 3.338, 15.687], [8.266, 0.962, 23.423], [3.6, 0.001, 20.384], [10.292, 9.349, 21.616], [8.39, 4.089, 23.637], [9.729, 2.95, 19.628], [0.468, 5.773, 19.378], [9.927, 10.214, 16.756], [2.547, 7.705, 22.72], [1.542, 9.636, 22.468], [4.318, 4.318, 17.683], [3.006, 8.787, 19.423], [5.796, 3.73, 14.576], [4.565, 5.964, 16.564], [7.06, 4.934, 15.205], [0.919, 1.343, 13.447], [8.316, 8.799, 15.913], [9.384, 5.137, 15.391], [8.764, 3.309, 13.414], [7.352, 10.197, 14.41], [7.789, 8.911, 18.185], [8.111, 1.385, 13.732], [5.03, 4.142, 13.034], [2.086, 0.984, 15.508], [10.212, 7.983, 18.054], [2.408, 3.796, 17.336], [6.604, 2.03, 14.824], [9.487, 7.626, 14.288], [4.658, 8.147, 18.51], [2.43, 2.954, 15.476], [6.533, 6.235, 16.405], [4.397, 7.824, 16.65]]}, "structure_after_r2SCAN": {"cell_angstrom": [10.5, 10.5, 30.0], "elements": "Si O O Si Si Si Si O O Si Si O Si O O O O O O Si O O Si O O O O Si O Si O Si O O O O O O Si O O O Si O Si O Si Si O Si O Si Si O O Si O O O O O O O Si O Si O O O O O O O O O O Hf O O O O O O Hf Hf O Hf Hf Hf Hf O Hf O O Hf Hf Hf O O O O O O Hf Hf O O O O O O O Hf O O Hf O O O O O Hf O Hf O O O O O O O Hf O Hf O Hf Hf O O O Hf O Hf Hf Ga O O Ga Eu Eu O O O Ga O O O O O O O Ga Ga Ga", "tags": "11100111110010101000110110011010100010101011100001110010100110110111010111121121121111111211121121112122112111212211122121112212122112112111221111111111111111111111", "positions_angstrom": [[9.995, 8.06, 12.648], [4.682, 5.077, 10.547], [6.207, 8.753, 11.283], [3.596, 3.694, 6.798], [5.059, 10.08, 8.618], [9.493, 3.304, 11.876], [1.039, 6.907, 17.903], [10.137, 9.684, 12.368], [0.874, 1.799, 17.792], [4.593, 9.059, 11.359], [6.963, 6.134, 8.385], [6.933, 4.547, 8.676], [9.561, 0.386, 11.394], [4.485, 0.013, 5.407], [4.771, 1.564, 12.885], [4.47, 0.942, 7.922], [0.753, 3.405, 15.582], [0.477, 1.61, 8.065], [4.698, 9.013, 7.47], [1.615, 8.083, 7.257], [3.56, 6.201, 12.732], [10.232, 5.836, 9.518], [4.222, 6.594, 6.751], [0.16, 4.415, 11.678], [3.212, 8.901, 15.66], [10.227, 4.294, 7.407], [6.672, 10.283, 8.784], [2.459, 6.941, 11.76], [2.316, 0.696, 12.245], [5.058, 1.201, 6.404], [8.582, 6.676, 16.615], [3.952, 9.093, 6.006], [9.893, 10.489, 9.878], [4.401, 7.62, 5.47], [2.312, 8.982, 6.048], [0.42, 6.954, 7.184], [8.184, 1.656, 17.219], [8.428, 6.353, 7.683], [4.452, 3.586, 9.913], [5.656, 6.439, 7.493], [8.681, 7.606, 11.737], [4.059, 3.789, 8.345], [3.33, 1.991, 12.286], [3.413, 2.768, 10.867], [7.29, 3.276, 9.596], [4.502, 2.638, 5.954], [7.608, 0.792, 7.885], [0.862, 3.185, 7.882], [8.03, 2.126, 8.757], [7.124, 7.425, 11.272], [3.371, 8.048, 11.028], [0.84, 4.945, 10.293], [9.959, 5.845, 7.923], [2.048, 3.235, 6.782], [8.087, 0.832, 11.894], [10.395, 0.1, 8.319], [7.046, 6.963, 9.74], [1.39, 3.783, 9.309], [3.802, 5.15, 6.15], [4.401, 10.048, 10.082], [4.478, 9.414, 12.925], [8.996, 0.065, 7.456], [2.406, 2.866, 13.423], [4.925, 5.482, 12.112], [0.916, 9.347, 8.058], [3.144, 10.442, 16.084], [5.846, 2.749, 10.08], [2.083, 5.864, 10.632], [6.688, 1.162, 6.569], [0.767, 5.798, 16.744], [2.917, 7.122, 7.666], [8.354, 3.612, 10.774], [1.459, 0.912, 20.145], [1.898, 3.5, 19.718], [6.67, 6.393, 18.248], [7.05, 0.366, 24.393], [10.006, 1.842, 16.305], [2.528, 7.457, 17.93], [8.98, 6.142, 22.752], [10.01, 1.179, 14.364], [6.061, 0.204, 18.092], [10.244, 4.102, 22.011], [10.347, 1.851, 11.726], [0.39, 10.232, 18.45], [0.742, 4.062, 17.984], [8.521, 5.298, 19.6], [2.927, 1.804, 18.922], [5.543, 0.141, 13.965], [0.466, 2.478, 21.073], [5.578, 5.942, 23.262], [9.464, 7.662, 20.589], [5.907, 2.374, 21.44], [1.006, 7.45, 12.335], [3.891, 9.534, 23.22], [7.349, 10.321, 19.443], [10.61, 6.042, 21.374], [7.917, 7.72, 22.046], [4.217, 2.546, 20.35], [6.283, 6.39, 12.202], [7.087, 2.148, 19.754], [6.963, 4.944, 24.236], [2.711, 10.44, 17.72], [0.683, 7.643, 22.516], [5.81, 9.985, 23.202], [5.523, 6.885, 19.766], [6.926, 8.443, 20.335], [7.724, 2.809, 22.303], [6.419, 6.256, 21.482], [4.697, 0.472, 15.765], [3.865, 7.784, 20.818], [2.302, 2.605, 22.137], [9.383, 3.854, 17.073], [3.055, 0.677, 21.965], [6.376, 8.013, 23.372], [1.271, 8.91, 19.792], [8.6, 7.157, 18.647], [4.344, 5.184, 19.483], [6.696, 0.398, 21.585], [4.936, 4.229, 22.239], [6.233, 8.098, 15.747], [3.824, 6.674, 23.764], [3.261, 4.218, 21.15], [4.468, 2.23, 17.816], [6.157, 1.709, 16.87], [8.859, 9.4, 22.664], [10.203, 0.934, 22.108], [6.449, 3.72, 17.485], [9.215, 2.529, 24.342], [9.439, 10.407, 19.766], [2.151, 5.768, 21.73], [4.771, 1.42, 22.789], [8.134, 3.559, 18.723], [4.463, 3.46, 15.559], [8.493, 1.058, 23.223], [3.821, 0.1, 20.198], [10.518, 9.441, 21.441], [8.617, 4.185, 23.437], [9.925, 3.044, 19.468], [0.656, 5.903, 19.206], [10.116, 10.347, 16.638], [2.774, 7.801, 22.52], [1.769, 9.732, 22.268], [4.537, 4.385, 17.552], [3.223, 8.918, 19.254], [5.97, 3.806, 14.468], [4.72, 6.028, 16.437], [7.215, 5.041, 15.052], [1.141, 1.313, 13.494], [8.524, 8.89, 15.801], [9.572, 5.248, 15.154], [8.868, 3.351, 13.369], [7.481, 10.267, 14.318], [8.019, 8.974, 18.073], [8.223, 1.455, 13.671], [5.211, 4.142, 12.901], [2.189, 1.028, 15.32], [10.414, 8.079, 17.846], [2.623, 3.767, 17.302], [6.722, 2.088, 14.743], [9.648, 7.587, 14.166], [4.844, 8.248, 18.349], [2.615, 3.086, 15.326], [6.685, 6.336, 16.271], [4.504, 7.886, 16.504]]}, "run_times": ["melt and quench of 2 cells with the learned potential PET-MAD, 64 runs (164 atoms): 3,142 to 5,667 s each on 4 vCPUs (AMD EPYC).", "r²SCAN relaxation in VASP, 128 runs (164 atoms): 1,102 to 7,473 s each on 16 vCPUs (AMD EPYC, Intel Xeon).", "HSE06 single point in VASP, 4 runs (164 atoms): 1,458 to 1,995 s each on 16 vCPUs (AMD EPYC, Intel Xeon)."]}